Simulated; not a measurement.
{"formula": "CsTlCoCl6", "space_group": "C2", "property": "refractive index and optical absorption", "method": {"name": "r²SCAN+U+rVV10 by independent particles, moved to HSE06's gap, without excitons, local fields, phonons or spin–orbit coupling", "program": "dft", "known_error": "We have no test on magnets, and in our tests on 54 other crystals with direct gaps over 1.2 eV, it missed the refractive index measured below the gap by 3% on average."}, "notes": ["In a magnet one shift for all transitions is crude, and those within an ion's own shell, which colour many such crystals, are missing. If p, d or f levels of Tl form a band edge, spin–orbit coupling mixes them, which can brighten a weak or forbidden transition, though not one that parity forbids, and can shrink the spread between polarisations.", "The onsets share the error of HSE06's gap. In our tests on 44 magnetic insulators of 3d metals, HSE06 missed the measured gap, mostly an edge of absorption, by 0.7 eV on average, and was usually too wide.", "The remaining notes are on the crystal's structure and ground state.", "The crystal's structure is within 0.1 Å of space group P312.", "In our tests on five chlorides and bromides, the gap in r²SCAN with a U was up to 1.5 eV too narrow.", "r²SCAN+U+rVV10 can choose the wrong magnetic order, or give one to a crystal that really has none."], "caution": "The crystal's structure or ground state is in some doubt; see the notes after the results.", "values": {"refractive_index_at_long_wavelengths": 1.77, "electronic_permittivity": 3.13, "refractive_index_at_589_nm": 1.82, "refractive_index_at_589_nm_by_polarisation": {"along c": 1.79, "along a": 1.83, "along b": 1.84}, "birefringence_at_long_wavelengths": 0.037, "birefringence_at_589_nm": 0.05, "abbe_number": 20, "onset_of_direct_absorption_at_1_per_μm_eV": 3.64, "onset_above_band_gap_eV": 0.24, "onset_of_direct_absorption_at_10_per_μm_eV": 4.16, "direct_absorption_at_589_nm_per_μm": 0, "efficiency_of_an_ideal_solar_cell_0.5_μm_thick_by_direct_absorption_percent": 0.8}, "structure": {"cell": {"a": 6.498, "b": 11.343, "c": 7.767, "beta": 90.01}, "sites": [["Cs", "2a", 0, 0, 0], ["Tl", "2b", 0, 0.3339, 0.5], ["Co", "2b", 0, 0.6667, 0.5], ["Cl", "4c", 0.1252, 0.5086, 0.6892], ["Cl", "4c", 0.1687, 0.8119, 0.6859], ["Cl", "4c", 0.1947, 0.1791, 0.6857]], "relaxed_in": "r²SCAN+U+rVV10 (U = 2.3 eV on Co)", "starting_structure": "a calculated one from the Alexandria database"}, "ground_state": {"method": "r²SCAN+U+rVV10", "program": "dft", "energy_above_hull_meV_per_atom": 40, "magnetic_order": "antiferromagnetic", "kind_of_order_is_decided_in_this_method": false}, "notes_on_the_results": {"notes": ["Every transition is moved up by 0.79 eV, which makes the least direct gap 3.41 eV, as in HSE06. That is also its band gap, to within 0.02 eV.", "The transition across r²SCAN+U+rVV10's least direct gap is forbidden or nearly so: its Kane energy 2|p|²/m is under 0.01 eV. The first transition at that point whose mean Kane energy is 1 eV or more lies 0.70 eV higher.", "Some polarisation reaches 1 per μm at 3.60 eV, and at 3.99 eV all of them do, a spread of 0.39 eV. The first polarisation lies nearly perpendicular to the bc plane and the last at 4° from c, 83° apart.", "Up to 10 eV, the mean ε₂, smoothed by 0.1 eV, has peaks of 1.8 at 4.3 eV, 2.0 at 5.0 eV, 2.3 at 6.3 eV and 3.9 at 9.1 eV.", "The remaining notes are on the crystal's structure and ground state.", "The magnetic order is undecided, since the lowest states are too close to rank with confidence."]}, "run_times": {"this_property": ["HSE06 single point with band energies (18 atoms, 12 k-points, bands at 4 k-points, spin-polarised): 95 s on 32 vCPUs (Intel Xeon).", "r²SCAN+U+rVV10 single point with independent-particle optics (18 atoms, 90 k-points, 190 bands, k·p interpolation between the k-points, spin-polarised): 5.2 min on 16 vCPUs (Intel Xeon).", "r²SCAN+U+rVV10 single point with independent-particle optics (18 atoms, 90 k-points, 1 k-point for the optics, 51 empty bands, spin-polarised): 6.4 min on 16 vCPUs (Intel Xeon).", "Together these used 3.9 vCPU-hours."]}}